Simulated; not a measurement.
{"property": "binding of a point defect to a dislocation", "host": "GaAs", "host_structure": "zinc-blende", "dislocation": "Lomer edge dislocation", "burgers_vector": "1/2⟨110⟩, 4.01 Å long", "line": "⟨110⟩", "glide_plane": "{001}", "core": "Ga core", "form": "5/7 ring (rings as seen along the line)", "defect": "interstitial Li", "series": ["Interstitials at the Lomer edge dislocation (Ga core) in GaAs, by defect", "Interstitial Li at the dislocations of GaAs, by dislocation"], "definition": "The defect's energy in the perfect crystal less that at its best place found at the core, each over the same cell without it, so that a positive value means attraction. The defect is defined by the atoms added and removed, and may take any shape. The main value has the Fermi level 47% of the way up each method's own gap, which is about as near to the middle as the clean cores stay neutral in HSE06, and on each side the charge that HSE06 makes stable there, among those found. The cores' own bands keep their filling.", "cell": "A periodic cell of 560 atoms, 16.0 Å long along the line, has two straight dislocations of opposite sign. Each lies 20 Å from the nearest other, and the cell was strained to cancel its mean stress, except along the line. The two cores are chemically unlike, and can carry opposite charges, which shifts each one's electrostatic potential. One dislocation takes the defect.", "method": "Plane-wave PAW DFT in our DFT code, at 0 K, with no vibrations or spin–orbit coupling. Every run has a cutoff of 330 eV (the middle of its fade, and below the program's default for many elements), with our DFT code's larger frozen core for As, and Gaussian smearing of 0.01 eV. r²SCAN relaxed the structures, at its own lattice. The values in HSE06 and a dielectric-dependent r²SCAN hybrid (8.6% exact exchange, which is 1/ε∞ in r²SCAN) are single points on those. Each supercell's energy follows our DFT code's search for lower electronic states, magnetic ones included. The reference is a perfect supercell of 576 atoms with the same length along the line. Forces are under 0.02 eV/Å, at the k-point (¼, ¼, ¼). Charged cells have Kumagai and Oba's correction, with r²SCAN's static permittivity (a mean of 13.7), and the two cells are aligned by the potential at the atoms farthest from the cores. A charge counts only where our own test finds its carriers bound to the defect, and not spread through the cell or along a core. A carrier that only a hybrid's own relaxation would trap is missed.", "search": "At the core the learned potential PET-MAD made 94 relaxations, from unlike hollows and other places and from random leaps. At each charge of the main search another learned potential relaxed 74 starts. In 112 more in all, the interstitial had changed places with a near atom. DFT relaxed 13 structures: the lowest of those, and at other charges its own lowest and some with a bond opened. The perfect crystal was searched likewise, with 6 in DFT.", "known_errors": "This kind of calculation missed its small check against measurements. In Si, r²SCAN binds neutral O 44% and neutral B 90% more strongly than measured, and neutral Au 53% more weakly, though measurements average over sites. A weaker check of sites, mostly against images of nitride alloys, passed with 9 of 10: in eight cases in GaN, AlN and diamond (four from one experiment) r²SCAN puts the solute on the observed side of the core, as its size alone would, and in GaN it picks the dislocation that gathers more Al, but not the one that gathers more Mg. Binding energies in other hosts, and the charge levels, are unchecked. In 15 repeats, a cell with 1.8 times the atoms changed r²SCAN's binding by 0.025 eV (3%) on average, and by up to 0.08 eV (20%) for a charged dopant in GaAs. In 5, a longer line changed it by 0.016 eV (1%) on average. In 29 random cases, two searches from different seeds, one twice as wide and neither with exchanges of atoms, gave main values within 0.05 eV in 25. For a vacancy and an interstitial in SiC they differed by 0.6 and 0.7 eV (19 and 66%). In 6 cases the energy at some charge differed by over 0.1 eV, so the other charges and the levels are less sure. On 67 bindings in 14 semiconductors, r²SCAN in VASP differed by 0.024 eV (2%) on average, and at most by 0.18 eV (43%), for Cu in InP. That leaves out five in which VASP ended in another spin state, and those in which it gave no value. In 58 tests of r²SCAN, PBEsol and RPBE on small cells, these settings gave forces within 0.5% of those at 600 eV with the default cores.", "doubts": ["A charged defect's binding here includes the electrostatic potential of a charged line, which depends on the distance to the other core, and in a real crystal on its screening.", "Some of these results are doubtful; see the notes after them."], "charge": {"at_the_core": 1, "in_the_perfect_crystal": 1}, "binding_energy_eV": {"r²SCAN": 0.68, "HSE06": 0.65, "dielectric-dependent r²SCAN hybrid": 0.7}, "agreement": "All find attraction. They span 0.05 eV, or 7% of their mean size.", "by_charge": {"+3": {"r²SCAN at the core": "4 As + 6 Ga at 2.72–3.27 Å, 0.0 μB, but not stable while the clean core is neutral, so the core itself may hold these carriers", "r²SCAN in the perfect crystal": "leaves holes in a band"}, "+2": {"r²SCAN at the core": "leaves holes in a band", "r²SCAN in the perfect crystal": "not calculated"}, "+1": {"r²SCAN at the core": "4 As + 7 Ga at 2.75–3.43 Å, 0.0 μB", "r²SCAN in the perfect crystal": "4 As + 6 Ga at 2.50–2.90 Å, 0.0 μB", "binding_eV": {"r²SCAN": 0.68, "HSE06": 0.65}}, "0": {"r²SCAN at the core": "leaves electrons in a band", "r²SCAN in the perfect crystal": "leaves electrons in a band"}, "−1": {"r²SCAN at the core": "leaves electrons in a band", "r²SCAN in the perfect crystal": "leaves electrons in a band"}}, "charge_levels": {"about": "Transitions between the charges that count, in eV above the perfect crystal's valence edge, so with no shallow, hydrogen-like ones. HSE06 has only the charges that r²SCAN makes stable in or near its gap, at the core or in the crystal. The core's are given only within the window in which the clean core stays neutral, as judged by the clean array's bands and by opening a bond to trap two carriers.", "r²SCAN": {"crystal's_gap": 0.96, "in_the_perfect_crystal": "none found", "window": [0.24, 0.37], "at_the_core": "none found", "binding_eV_with_the_Fermi_level_at_the_window's_ends": [0.68, 0.68]}, "HSE06": {"crystal's_gap": 1.36, "in_the_perfect_crystal": "none found", "window": [0.28, 0.69], "at_the_core": "none found", "binding_eV_with_the_Fermi_level_at_the_window's_ends": [0.65, 0.65]}}, "by_place": {"about": "r²SCAN's binding at each unlike place that it relaxed, with the charge +1 there and in the perfect crystal. ", "columns": ["x from the core's middle (Å)", "y", "the clean site's volume (% over the crystal's)", "nearest atoms", "binding (eV)"], "rows": [[0.0, 0.8, 9.4, "4 As + 7 Ga at 2.75–3.43 Å", 0.68], [0.0, -0.1, 7.0, "3 As + 6 Ga at 2.80–3.37 Å", 0.57], [2.1, 4.2, 11.6, "4 As + 6 Ga at 2.58–3.11 Å", 0.27], [-11.3, -1.1, 2.3, "4 As + 6 Ga at 2.46–3.03 Å", -0.01]]}, "structures_in_r²SCAN": {"about": "Of the main states. Atoms are given in Å from the guest, with z along the line, and at the core y normal to {001}. The crystal's nearest neighbours are 2.45 Å apart. An interstitial's clean site is the six nearest atoms of the clean cell. A Löwdin charge depends on its basis, and suits only a comparison of the two places.", "clean_core": {"period_ang": 4.01, "in_8.02_ang_of_line": {"rings_of_3_4_5_or_7_atoms": {"5": 4, "7": 4}, "atoms_without_their_four_usual_neighbours": {"Ga bonded to 3 As and 1 Ga": 4}}, "shortest_and_longest_bonds_ang": {"Ga–As": [2.37, 2.71], "Ga–Ga": [2.43, 2.44]}, "least_and_greatest_bond_angle_deg": [98, 133]}, "at_the_core": {"ang_from_the_core's_middle": 0.8, "side": "away from the extra half-plane (stretched)", "clean_site's_Voronoi_volume_percent_over_the_crystal's": 9.4, "electron's_potential_energy_at_the_clean_site_over_the_far_atoms'_eV": 0.39, "nearest_atoms": "4 As + 7 Ga at 2.75–3.43 Å", "host_atoms_that_moved_over_0.3_bonds": 0, "Lowdin_charge_e": 0.76, "moment_added_to_the_cell_muB": 0.0, "charge_correction_eV": 0.05, "atoms": ["Li 0.00 0.00 0.00", "As 0.01 1.88 2.01", "As 0.01 1.88 -2.01", "Ga -1.24 -2.53 0.00", "Ga 1.26 -2.53 0.00", "As -2.87 -0.71 0.00", "As 2.89 -0.71 -0.01", "Ga -2.49 0.68 2.02", "Ga -2.49 0.68 -2.03", "Ga 2.51 0.68 2.02", "Ga 2.51 0.68 -2.03", "Ga 0.01 3.43 0.00"]}, "in_the_perfect_crystal": {"nearest_atoms": "4 As + 6 Ga at 2.50–2.90 Å", "host_atoms_that_moved_over_0.3_bonds": 0, "Lowdin_charge_e": 0.76, "moment_added_to_the_cell_muB": 0.0, "charge_correction_eV": 0.06, "atoms": ["Li 0.00 0.00 0.00", "As 0.00 -2.50 0.00", "As -1.18 0.84 -2.04", "As 2.36 0.84 0.00", "As -1.18 0.84 2.04", "Ga 2.36 -1.67 0.00", "Ga -1.18 -1.67 -2.04", "Ga 1.18 1.67 -2.04", "Ga -1.18 -1.67 2.04", "Ga 1.18 1.67 2.05", "Ga -2.36 1.67 0.00"]}}, "notes_on_the_results": {"doubts": ["In r²SCAN the clean cell would itself take up charge at that Fermi level, so the neutral line isn't the true reference there.", "So whatever happens over about 5 Å from a core may owe more to the cell than to a lone dislocation."]}, "run_times": ["r²SCAN relaxation of the host alone in the dipole's cell, with a search for lower electronic states, in our DFT code (560 atoms): 49 s on one H200.", "a search of a defect's sites and shapes, with the learned potential PET-MAD, 2 runs (560 to 576 atoms): 350 to 378 s each on 16 vCPUs (AMD EPYC).", "r²SCAN relaxation of the defect in the dipole's cell, with a search for lower electronic states, in our DFT code, 13 runs (561 atoms): 45 to 154 s each on one H100.", "relaxations with a learned potential, and not DFT, 12 runs (561 to 577 atoms): 4 to 34 s each on one shared H100.", "r²SCAN relaxation of the host after the guest has left, in the dipole's cell, with a search for lower electronic states, in our DFT code (560 atoms): 67 s on one H100.", "HSE06 single point of the defect in the dipole's cell, with a search for lower electronic states, in our DFT code, 2 runs (561 atoms): 92 to 93 s each on one H100.", "HSE06 single point of the host alone in the dipole's cell, with a search for lower electronic states, in our DFT code (560 atoms): 83 s on one H200.", "r²SCAN relaxation of carriers that the clean core traps, in the dipole's cell, with a search for lower electronic states, in our DFT code, 2 runs (560 atoms): 45 to 52 s each on one H200.", "HSE06 single point of carriers that the clean core traps, in the dipole's cell, with a search for lower electronic states, in our DFT code (560 atoms): 82 s on one H200.", "dielectric-dependent r²SCAN hybrid single point of the defect in the dipole's cell, with a search for lower electronic states, in our DFT code (561 atoms): 119 s on one H100.", "dielectric-dependent r²SCAN hybrid single point of the host alone in the dipole's cell, with a search for lower electronic states, in our DFT code (560 atoms): 116 s on one H200.", "r²SCAN relaxation of the host alone in the perfect supercell, with a search for lower electronic states, in our DFT code (576 atoms): 41 s on one H100.", "r²SCAN relaxation of the defect in the perfect supercell, with a search for lower electronic states, in our DFT code, 6 runs (577 atoms): 44 to 96 s each on one H100.", "HSE06 single point of the defect in the perfect supercell, with a search for lower electronic states, in our DFT code (577 atoms): 100 s on one H100.", "HSE06 single point of the host alone in the perfect supercell, with a search for lower electronic states, in our DFT code (576 atoms): 87 s on one H200.", "dielectric-dependent r²SCAN hybrid single point of the defect in the perfect supercell, with a search for lower electronic states, in our DFT code (577 atoms): 126 s on one H100.", "dielectric-dependent r²SCAN hybrid single point of the host alone in the perfect supercell, with a search for lower electronic states, in our DFT code (576 atoms): 114 s on one H200."]}